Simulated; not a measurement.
{"formula": "KCuPaSe4", "space_group": "P2_1/m", "property": "orbital make-up of the electronic states", "method": {"name": "r²SCAN+rVV10, with Löwdin's projections of the states", "program": "our DFT code", "known_error": "In our tests on 61 crystals, our DFT code and VASP agreed within 0.05 eV on a centre and 1 point on a share nine times in ten, but another choice of orbitals often changes a share by 10 to 60% of itself, and typically moves a centre by 0.1 eV, or by 0.3 for an early metal's d and 0.7 for a metal's p."}, "notes": ["Our DFT code projects the states on free atoms' orbitals, made orthogonal by Löwdin's method, and our own script averages over energy, so counts and shares are approximate.", "A shell's centre is the mean energy of the middle 80% of its filled states, over all its element's atoms, and its marks are the means around their 10% and 90% points. Its count includes its share of the bonds, so a formally empty shell has one too.", "Energies are from the Fermi level, and states are counted down to −12 eV, or −17 for K 3p, Pa 6d and Se 4p. A shell may have gaps between its marks, so its centre is a mean and needn't be a level. Weight in a distant band can pull a mark far out, and the centre too.", "In reality the 5f states of Pa are much changed by spin–orbit coupling and by correlation, which are left out, so their figures are only a rough guide.", "Densities of states are of both spins, and are converged to about 5%, except beside narrow peaks and in dips. Those at the Fermi level are averaged over about 0.1 eV, so beside a steep edge they take in its tail.", "The empty d shell of K isn't projected on, though those of Ca, Sr and Ba are. So the other atoms' figures take in part of that weight, and can read up to about a fifth higher than they would beside one of those three.", "The rest of the states lies in shells that aren't named, such as most elements' outer s, or in no orbital, as between the atoms. Most metals' empty p shells aren't projected on, so their neighbours' counts and shares take in part of that weight.", "The d shell of Pa is wide enough to take in part of the neighbours' states, so its weight in the filled states and at the Fermi level can be too high.", "These states are calculated without spin–orbit coupling, which would split Se 4p.", "The remaining notes are on the crystal's structure and ground state.", "Few compounds of Pa have been made, so a missing competing phase is likelier than usual."], "values": {"filled_shells": {"K 3p": {"electrons_per_atom": 6.0, "centre_eV": -14.08, "lower_mark_eV": -14.3, "upper_mark_eV": -13.7}, "Cu 3d": {"electrons_per_atom": 9.6, "centre_eV": -2.82, "lower_mark_eV": -4.1, "upper_mark_eV": -1.3}, "Pa 6d": {"electrons_per_atom": 2.8, "centre_eV": null, "lower_mark_eV": null, "upper_mark_eV": -1.6}, "Pa 5f": {"electrons_per_atom": 1.7, "centre_eV": -1.79, "lower_mark_eV": -3.7, "upper_mark_eV": -0.6}, "Se 4p": {"electrons_per_atom": 4.5, "centre_eV": -3.06, "lower_mark_eV": -5.2, "upper_mark_eV": -1.1}}, "states_at_the_fermi_level_per_eV_per_atom": 0.12, "mean_states_per_eV_per_atom_in_ranges_from_the_fermi_level": {"−1.5 to 0 eV": 0.56, "−0.3 to 0 eV": 0.12, "0 to 0.3 eV": 0.17, "0 to 1.5 eV": 1.34}, "shares_at_the_fermi_level_percent": {"Pa 5f": 44, "Se 4p": 40, "Cu 3d": 8, "Pa 6d": 3, "the rest": 4}, "states_at_the_fermi_level_per_eV_per_atom_of_its_element": {"Cu 3d": 0.07, "Pa 6d": 0.03, "Pa 5f": 0.38, "Se 4p": 0.088}}, "structure": {"cell": {"a": 6.924, "b": 5.837, "c": 9.076, "beta": 108.48}, "sites": [["K", "2e", 0.2608, 0.25, 0.4469], ["Cu", "2e", 0.7541, 0.25, 0.8239], ["Pa", "2e", 0.2294, 0.25, 0.9378], ["Se", "2e", 0.9324, 0.25, 0.0925], ["Se", "2e", 0.9455, 0.25, 0.6522], ["Se", "4f", 0.4789, 0.5119, 0.7914]], "relaxed_in": "r²SCAN+rVV10", "starting_structure": "a calculated one from the Alexandria database"}, "ground_state": {"method": "r²SCAN+rVV10", "program": "our DFT code", "energy_above_hull_meV_per_atom": 0, "magnetic_order": "none"}, "notes_on_the_results": {"notes": ["Part of Pa 6d lies far down, among the s bands, which pull its lower mark down to −13.2 eV, and can pull its centre too, which comes out at −4.84 eV, so neither is given as a value.", "Within 1.5 eV of the Fermi level the density of states, per eV and atom and averaged over about 0.1 eV, is highest (2.91) at +0.70 eV. It stays above half of that from +0.58 to +1.38 eV. Within 1.5 eV of the Fermi level it is lowest (0.11) at −0.30 eV."]}, "run_times": {"this_property": ["Our DFT code, r²SCAN+rVV10 single point with density of states (14 atoms, 144 k-points, 880-point k-mesh for the density of states): 75 s on 16 vCPUs (Intel Xeon)."]}}